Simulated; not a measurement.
{"formula": "HfPtGa6", "space_group": "R-3m", "property": "Bader charges", "method": {"name": "r²SCAN, with Bader's analysis of the density", "program": "our DFT code", "known_error": "In our tests on over 100 crystals, our DFT code's and VASP's mean charges of an element differed by 0.01 e in the median, and by about 0.3 e at most, in perchlorates, where our DFT code's match a calculation with all the electrons."}, "notes": ["A Bader charge is not an oxidation state: in a salt it's usually smaller, and in an alloy it also counts how the atoms share the space.", "Our own script averages the atoms' charges, and gives any maximum of the density on a bond between two like atoms of a non-metal or metalloid to those atoms.", "Electrons between the atoms, as in an electride, count as an atom's unless the density has a maximum there.", "The values leave out spin–orbit coupling."], "structure": {"cell": {"a": 8.663, "c": 6.757}, "sites": [["Hf", "3a", 0, 0, 0], ["Pt", "3b", 0, 0, 0.5], ["Ga", "18h", 0.1487, 0.8513, 0.65]], "relaxed_in": "r²SCAN", "starting_structure": "a calculated one from the Alexandria database"}, "values": {"mean_charges_e": {"Hf": 1.41, "Pt": -1.43, "Ga": 0.0}, "mean_basin_volumes_Å3": {"Hf": 15.8, "Pt": 24.2, "Ga": 17.7}}, "ground_state": {"method": "r²SCAN", "program": "our DFT code", "energy_above_hull_meV_per_atom": 101, "magnetic_order": "none"}, "run_times": {"this_property": ["Our DFT code, r²SCAN single point with Bader charges (8 atoms, 9×9×9 k-mesh): 45 s on 4 vCPUs (Intel Xeon)."]}}